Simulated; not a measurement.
{"formula": "Ba2ScWO6", "space_group": "R-3m", "property": "band gap and magnetic moments under pressure", "method": {"name": "r²SCAN+U (U = 3 eV on W), from cells of slightly less and more volume with the shape and atoms relaxed, at 0 K", "program": "dft", "known_error": "In our tests of r²SCAN on nine mostly stiff crystals without moments, the gap's dE/d ln V was on average 1.0 eV from the measured one and its dE/dP 7 meV per GPa, though a soft crystal's error per GPa can be many times that, and those tests say nothing of a magnet's slopes."}, "notes": ["The slopes leave out spin–orbit coupling, which can change them.", "The remaining notes are on the crystal's structure and ground state.", "The gap in r²SCAN+U may be too narrow, but a U on Mo or W can also open a gap in a crystal that is really a metal.", "The magnetic orders were compared without spin–orbit coupling, which is strong on W, and can change which is lowest.", "r²SCAN+U can choose the wrong magnetic order, or give one to a crystal that really has none.", "A U can give moments to a compound with one d electron that really has none, as it does the metal SrVO₃, and VO₂, whose ions really pair.", "With a U, an order of the d orbitals can distort a crystal far more than it really does."], "caution": "The crystal's structure or ground state is in some doubt; see the notes after the results.", "structure": {"cell": {"a": 5.835, "c": 14.033}, "sites": [["Ba", "6c", 0, 0, 0.2511], ["Sc", "3a", 0, 0, 0], ["W", "3b", 0, 0, 0.5], ["O", "18h", 0.1625, 0.8375, 0.5793]], "relaxed_in": "r²SCAN+U (U = 3 eV on W)", "starting_structure": "a calculated one, made by putting other elements into a structure from the Materials Project or the Crystallography Open Database and relaxing it with the learned potential PET-OMat"}, "values": {"gap_slope_with_pressure_meV_per_GPa": null, "gap_slope_with_log_volume_eV": null, "least_direct_gap_slope_with_log_volume_eV": null, "log_moment_slope_with_log_volume": null, "hydrostatic_bulk_modulus_GPa": null}, "ground_state": {"method": "r²SCAN+U", "program": "dft", "energy_above_hull_meV_per_atom": 14, "band_gap_eV": 0.76, "band_gap_with_spin_orbit_eV": 0.66, "magnetic_order": "antiferromagnetic"}, "notes_on_the_results": {"notes": ["Under pressure the cell shears or folds, by up to 7.5%, so no slope is given.", "The remaining notes are on the crystal's structure and ground state.", "The crystal's relaxation began in space group I4/mmm with 10 atoms in the primitive cell, and didn't keep that symmetry.", "The lowest calculated mixture of competing phases rests on the fitted energy of W, with which that metal's compounds are usually off by 0.1 eV for each of its atoms, and seldom by over 0.3. Alloys and other metal-rich compounds of W are left out in r²SCAN+U, and one of them might lower the mixture."]}, "run_times": {"this_property": ["r²SCAN+U relaxation in a fixed cell, 9 runs (20 atoms, 168 k-points, spin-polarised): from 55 s (2 steps) to 4.1 min (9 steps) on 16 vCPUs (AMD EPYC), summing to 21 min."]}}